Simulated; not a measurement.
{"formula": "YTaIr", "space_group": "Imma", "property": "relaxed structure and formation energy", "method": {"name": "r²SCAN", "program": "our DFT code", "known_error": "On alloys and other crystals with few anions or none in our tests, it missed measured formation enthalpies by 0.05 eV per atom and volumes by 1.5% on average. Its competing phases and elements may have used any of our builds. Put on one zero, their energies agreed within 0.13 meV per atom in nine of ten, but about one magnetic run in fifty ended in another state."}, "notes": ["A learned potential took the relaxation's first steps, and DFT finished it. No distortion of lower symmetry was looked for, except any that an order of spins or orbitals brings, so the crystal may be unstable against one.", "The values with spin–orbit coupling rest on a further run, with no atom moved. All the others leave it out. In our tests on six compounds, our DFT code and VASP differed by 0.01 eV per atom on average in the coupling's effect on the formation energy.", "The hull is built from a list of measured and predicted phases of these elements, in the same method. Most of those were relaxed by a learned potential and then loosely by DFT, which in a few left the potential's cell as it was.", "In our tests the cohesive energies of 22 transition metals missed by 0.4 eV per atom on average, and a compound carries its elements' errors in proportion.", "The states at the Fermi level are averaged over about 0.1 eV.", "The formation energy is relative to hcp Y (ferromagnetic in r²SCAN, unlike the real metal; the moments lower that metal by about 40 meV per Y atom), bcc Ta and fcc Ir.", "Our list of phases has no other structure of this formula, so none was compared."], "structure": {"cell": {"a": 5.552, "b": 5.775, "c": 7.389}, "sites": [["Y", "4e", 0, 0.25, 0.634], ["Ta", "4c", 0.25, 0.25, 0.25], ["Ir", "4a", 0, 0, 0]], "relaxed_in": "r²SCAN", "before_relaxation": {"source": "a calculated one from the Open Quantum Materials Database", "space_group": "Imma", "cell": {"a": 5.575, "b": 5.769, "c": 7.446}, "sites": [["Y", "4e", 0, 0.25, 0.6332], ["Ta", "4c", 0.25, 0.25, 0.25], ["Ir", "4a", 0, 0, 0]]}}, "values": {"formation_energy_eV_per_atom": -0.621, "energy_above_hull_meV_per_atom": 95, "cohesive_energy_eV_per_atom": 7.02, "band_gap_eV": 0.0, "states_at_fermi_level_per_eV_per_atom": 0.66, "unenhanced_sommerfeld_coefficient_mJ_per_K2_per_mol_of_atoms": 1.56, "density_g_per_cm3": 12.95, "volume_Å3_per_atom": 19.74, "magnetic_order": "none", "formation_energy_with_spin_orbit_eV_per_atom": -0.634, "band_gap_with_spin_orbit_eV": 0.0, "states_at_fermi_level_with_spin_orbit_per_eV_per_atom": 0.68, "dimensions_of_bonding": 3, "is_polar": false, "nearest_neighbours_Å": {"Ta–Ir": 2.72, "Y–Ir": 3.07}, "neighbours": {"Y": "6 Ir (2 at 3.07 and 4 at 3.28 Å), 6 Ta (2 at 3.16 and 4 at 3.32 Å) and 4 Y (2 at 3.26 and 2 at 3.50 Å)", "Ta": "4 Ir at 2.72 Å, 2 Ta at 2.78 Å and 6 Y (2 at 3.16 and 4 at 3.32 Å) [icosahedron]", "Ir": "4 Ta at 2.72 Å, 2 Ir at 2.89 Å and 6 Y (2 at 3.07 and 4 at 3.28 Å) [icosahedron]"}, "lowest_mixture_of_other_formulas": [{"formula": "Y5Ir3", "space_group": "P4/ncc", "share_of_atoms": 0.485, "formation_energy_eV_per_atom": -0.832, "structure_is_from": "the Materials Project"}, {"formula": "Ta3Ir", "space_group": "Pm-3n", "share_of_atoms": 0.424, "formation_energy_eV_per_atom": -0.542, "structure_is_by_analogy": true}, {"formula": "Y2TaIr3", "space_group": "P6_3/mmc", "share_of_atoms": 0.091, "formation_energy_eV_per_atom": -0.907, "structure_is_by_analogy": true}], "energy_above_that_mixture_meV_per_atom": 95}, "notes_on_the_results": {"notes": ["No lower state came from starting with parallel or opposed spins."]}, "run_times": {"relaxation_and_ground_state": ["The learned potential PET-MAD, first guess at the structure, which DFT may not use (6 atoms): 13 s on 4 vCPUs (AMD EPYC).", "Our DFT code, r²SCAN single point, 11 runs: from 8 s (6 atoms, 288 k-points, light settings) to 31 s (12 atoms, 144 k-points, spin-polarised, light settings) on 4 vCPUs (AMD EPYC), summing to 2.9 min.", "Our DFT code, r²SCAN single point, 2 runs (12 atoms, spin-polarised, light settings): 11 s (144 k-points) and 14 s (180 k-points) on 16 vCPUs (AMD EPYC).", "Our DFT code, r²SCAN relaxation (6 atoms, 7×7×7 k-mesh, 6 steps): 19 s on 4 vCPUs (AMD EPYC).", "Our DFT code, r²SCAN single point with band energies (6 atoms, 7×7×7 k-mesh, bands at 280 k-points): 8 s on 16 vCPUs (Intel Xeon).", "Our DFT code, r²SCAN single point with density of states (6 atoms, 192 k-points, 1,536-point k-mesh for the density of states): 19 s on 4 vCPUs (AMD EPYC).", "Our DFT code, r²SCAN+SOC single point with density of states (6 atoms, 192 k-points, 1,536-point k-mesh for the density of states): 19 s on 16 vCPUs (AMD EPYC).", "Together these used 29 vCPU-minutes."]}}